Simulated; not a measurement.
{"material": "amorphous SiO₂/largely crystalline HfO₂ with an oxide layer of 50% Ga and 50% Po", "family": "dipole layers between amorphous silica and largely crystalline hafnia", "design": {"dopant": "Ga", "codopant": "Po", "share": 50}, "added_cations_1e14_per_cm2": {"Ga": 3.63, "Po": 3.63}, "method": "Learned potentials made this structure. NEP89 quenched the two films, and PET-MAD relaxed them, and then, with every mass set to 25 u, melted the middle of the stack at 5000 K, held it at 3200 K for 4.5 ps, cooled it to 1400 K in 9 ps and then to 100 K, and relaxed it. r²SCAN at 500 eV (PAW, Γ point, dipole correction) then relaxed it for up to 12 steps, towards 0.12 eV/Å. Atoms tagged 0 stayed where the potentials put them, and those tagged 2 moved as one body. The undoped stacks' and crystalline oxides' values were calculated beforehand in the DFT code, with the same PAW files. A threshold shift is the vacuum step of a blank, which is the same stack with a layer of HfO₂, less this stack's.", "check_against_measurements": "This method missed its check: for six elements, differences between mean shifts were 0.32 V off, where 0.25 was allowed and predicting no change gives 0.44. That supports a large change's direction, and not its size. The other quantities are unchecked. No measured shift was compared for Ga. No measured shift was compared for Po.", "limits": "There is no silicon channel, gate metal or fixed charge, and the layer was put at the interface by hand. The potentials have no explicit long-range electrostatics. PET-MAD's energies favour large dipoles more than r²SCAN's do, so it probably exaggerates differences between layers. The slab's free faces can set its gap. The melt's height is fixed by an assumed volume for each oxide, which the added thickness mostly repeats.", "note": "This is one small glass. Its step scatters from glass to glass by 0.6 to 1.2 V, depending on the layer, so only the mean of many is a prediction. A state's shares are as the DFT code divides it among the atoms, and another division would give other shares.", "zero_of_the_shifts": "The blank only adds HfO₂ to HfO₂, which should shift nothing, yet its vacuum step lies 0.26 ± 0.05 V from that of the stack with no layer, for an unknown cause. So the zero of these shifts is unsure by about that much, and those from the blank were mostly more negative than the measured ones.", "threshold_shift_of_all_cells_V": {"mean": -0.516, "standard_error": 0.066, "cells": 127, "mean_from_the_stack_with_no_layer": -0.252}, "left_out_of_the_mean_because": "the gap was under 0.2 eV", "r2SCAN": {"vacuum_step_hafnia_less_silica_eV": 0.406, "slab_gap_eV": 0.031, "highest_filled_state_shares": {"Si": 0.0, "O": 0.96, "Hf": 0.04, "Ga": 0.0, "Po": 0.0}, "lowest_empty_state_shares": {"Si": 0.02, "O": 0.45, "Hf": 0.0, "Ga": 0.01, "Po": 0.52}, "threshold_shift_V": -1.933, "largest_force_left_eV_per_angstrom": 0.113, "dopants": {"Ga": {"effective_coordination_number": 4.12, "oxygen_bond_angstrom": 1.866, "share_of_its_oxygens_on_Si": 0.31, "share_of_its_oxygens_on_Hf": 0.69}, "Po": {"effective_coordination_number": 3.89, "oxygen_bond_angstrom": 2.122, "share_of_its_oxygens_on_Si": 0.5, "share_of_its_oxygens_on_Hf": 0.39}}, "Si_O_Si_bridges": 41, "oxygens_on_one_Si": 14, "O_O_bonds": 0}, "structure_from_the_learned_potentials": {"cell_angstrom": [10.5, 10.5, 29.0], "elements": "Si Si O O Si O Si O Si Si O O O O O O Si O O Si O O Si O O O O O Si O O O O Si O O Si Si O O Si O Si Si O O Si Si O O O O O O Si O O O O O O O Si O O Si O Si Si O O Si O O O Hf Hf O Hf Hf O Hf Hf O O O O O O Hf O O O O O O O O O Hf Hf O O O Hf Hf O O O Hf O O O O Hf O Hf O O Hf Hf O Hf Hf Hf Hf O O O O O Hf O Hf O O O O O Hf O O O Hf Ga O O O O Ga O O O Po Po Ga Po O O O Po O O Ga O O", "tags": "1010111100011110001000011011000000011001111000111010100111000110000100011122122211121221221112212221211211121222212111221211212111222211212111221111111111111111111111", "positions_angstrom": [[0.087, 3.579, 11.984], [3.743, 7.962, 6.111], [7.832, 5.884, 12.073], [6.683, 7.696, 8.006], [9.348, 6.373, 11.863], [1.269, 7.845, 9.417], [6.483, 6.75, 11.979], [2.707, 5.614, 9.161], [7.82, 4.75, 7.164], [2.595, 2.684, 7.44], [5.491, 1.182, 6.277], [5.41, 9.96, 14.942], [3.248, 0.556, 13.308], [7.722, 0.658, 13.31], [6.14, 9.872, 10.293], [7.615, 5.301, 8.682], [2.109, 6.927, 8.42], [10.08, 1.79, 8.277], [6.06, 6.751, 10.417], [6.416, 6.373, 8.891], [4.412, 10.348, 8.239], [3.906, 3.559, 7.76], [4.159, 0.345, 6.703], [0.826, 0.934, 10.617], [6.914, 8.312, 12.42], [9.396, 4.462, 7.001], [3.628, 4.479, 13.853], [4.252, 8.805, 12.339], [6.806, 7.455, 6.394], [1.114, 6.364, 7.288], [6.284, 1.548, 8.774], [2.072, 2.208, 8.877], [2.573, 7.153, 5.259], [4.028, 4.717, 8.881], [5.128, 5.672, 8.228], [0.234, 3.373, 10.372], [10.156, 8.038, 9.5], [6.64, 1.864, 7.208], [7.368, 5.939, 6.139], [1.487, 3.389, 12.82], [9.226, 1.206, 13.387], [10.292, 5.131, 12.195], [0.411, 10.109, 11.419], [9.496, 8.738, 6.466], [3.752, 9.564, 5.811], [1.523, 3.654, 6.767], [2.912, 9.463, 12.959], [0.597, 2.06, 9.505], [4.431, 4.072, 10.333], [0.493, 5.216, 5.071], [3.568, 6.041, 19.165], [6.892, 3.44, 6.931], [9.442, 2.589, 12.551], [9.544, 8.254, 8.027], [1.056, 6.641, 5.696], [9.511, 6.799, 10.297], [9.924, 9.339, 10.412], [1.747, 9.336, 11.853], [3.296, 7.754, 7.675], [2.926, 1.389, 6.55], [8.011, 1.134, 6.811], [10.14, 0.002, 12.759], [4.79, 5.506, 14.324], [10.473, 7.84, 5.514], [5.292, 7.533, 5.778], [9.605, 1.288, 6.783], [10.063, 10.273, 6.401], [5.289, 0.476, 9.462], [0.107, 3.94, 6.063], [7.954, 8.522, 5.924], [10.096, 2.412, 5.674], [2.667, 7.404, 15.275], [8.838, 10.293, 18.92], [5.849, 9.302, 20.243], [1.922, 4.01, 22.112], [8.642, 0.509, 23.494], [2.641, 2.432, 17.525], [4.641, 7.515, 21.918], [3.395, 0.511, 23.503], [6.056, 2.261, 22.393], [3.07, 8.489, 19.34], [4.951, 7.61, 19.444], [6.18, 2.976, 16.611], [9.893, 4.013, 21.908], [5.602, 2.378, 20.194], [9.892, 0.512, 21.911], [4.691, 2.265, 23.87], [0.564, 2.478, 17.882], [4.641, 0.515, 21.916], [0.809, 5.761, 22.393], [10.302, 4.513, 15.229], [1.616, 6.192, 14.966], [0.617, 2.151, 20.372], [9.89, 7.513, 21.908], [1.922, 7.513, 22.113], [1.904, 3.082, 15.777], [9.94, 2.264, 23.868], [7.5, 9.262, 23.917], [7.499, 5.757, 23.922], [2.839, 9.704, 17.691], [6.056, 9.261, 22.395], [3.284, 0.824, 18.92], [6.46, 4.344, 18.316], [2.249, 2.262, 23.929], [1.672, 7.0, 19.062], [4.594, 4.2, 19.565], [0.842, 5.77, 20.321], [2.25, 9.262, 23.928], [8.119, 2.877, 16.393], [3.394, 7.512, 23.505], [7.171, 0.511, 22.102], [4.641, 4.019, 21.918], [1.921, 0.512, 22.115], [0.764, 9.169, 20.301], [0.809, 2.261, 22.397], [2.323, 7.866, 16.807], [10.452, 6.168, 16.396], [10.297, 7.493, 18.182], [9.941, 9.258, 23.868], [8.645, 7.508, 23.494], [0.59, 3.929, 19.493], [7.498, 2.259, 23.916], [10.475, 0.341, 19.81], [9.604, 9.19, 17.467], [0.808, 9.261, 22.396], [5.186, 0.58, 19.492], [7.172, 4.012, 22.103], [1.109, 5.357, 17.796], [4.399, 3.368, 17.625], [7.863, 9.356, 16.41], [7.168, 7.509, 22.11], [3.394, 4.011, 23.504], [9.94, 5.759, 23.865], [8.644, 4.009, 23.492], [7.405, 7.071, 14.73], [3.091, 0.702, 16.351], [4.691, 5.762, 23.88], [5.865, 4.968, 15.47], [2.248, 5.762, 23.924], [10.034, 2.786, 16.167], [9.181, 4.035, 18.961], [5.856, 5.83, 20.284], [4.693, 9.264, 23.874], [6.054, 5.759, 22.401], [4.196, 0.868, 14.897], [6.314, 7.049, 17.94], [4.887, 9.29, 17.806], [10.046, 8.089, 15.653], [0.804, 10.21, 17.83], [1.825, 4.334, 14.471], [5.414, 6.028, 12.924], [4.412, 1.175, 10.664], [8.475, 5.829, 16.996], [7.873, 5.589, 19.049], [3.654, 2.798, 11.764], [6.168, 10.008, 16.628], [5.895, 10.12, 12.37], [2.468, 8.7, 14.326], [5.239, 2.316, 15.022], [9.864, 1.322, 14.869], [8.568, 8.622, 14.267], [9.737, 7.55, 12.891], [4.157, 6.798, 15.113], [6.81, 6.382, 16.294], [2.648, 3.53, 19.326], [6.081, 1.104, 17.646]]}, "structure_after_r2SCAN": {"cell_angstrom": [10.5, 10.5, 29.0], "elements": "Si Si O O Si O Si O Si Si O O O O O O Si O O Si O O Si O O O O O Si O O O O Si O O Si Si O O Si O Si Si O O Si Si O O O O O O Si O O O O O O O Si O O Si O Si Si O O Si O O O Hf Hf O Hf Hf O Hf Hf O O O O O O Hf O O O O O O O O O Hf Hf O O O Hf Hf O O O Hf O O O O Hf O Hf O O Hf Hf O Hf Hf Hf Hf O O O O O Hf O Hf O O O O O Hf O O O Hf Ga O O O O Ga O O O Po Po Ga Po O O O Po O O Ga O O", "tags": "1010111100011110001000011011000000011001111000111010100111000110000100011122122211121221221112212221211211121222212111221211212111222211212111221111111111111111111111", "positions_angstrom": [[0.08, 3.538, 11.915], [3.743, 7.962, 6.111], [7.855, 5.832, 12.014], [6.683, 7.696, 8.006], [9.375, 6.33, 11.822], [1.276, 7.864, 9.402], [6.508, 6.709, 11.957], [2.704, 5.612, 9.152], [7.82, 4.75, 7.164], [2.595, 2.684, 7.44], [5.491, 1.182, 6.277], [5.411, 9.85, 14.799], [3.258, 0.464, 13.2], [7.708, 0.589, 13.133], [6.146, 9.895, 10.29], [7.615, 5.301, 8.682], [2.109, 6.927, 8.42], [10.08, 1.79, 8.277], [6.057, 6.738, 10.406], [6.416, 6.373, 8.891], [4.412, 10.348, 8.239], [3.906, 3.559, 7.76], [4.159, 0.345, 6.703], [0.82, 0.918, 10.594], [6.915, 8.264, 12.38], [9.396, 4.462, 7.001], [3.605, 4.412, 13.716], [4.23, 8.727, 12.221], [6.806, 7.455, 6.394], [1.114, 6.364, 7.288], [6.284, 1.548, 8.774], [2.072, 2.208, 8.877], [2.573, 7.153, 5.259], [4.028, 4.717, 8.881], [5.128, 5.672, 8.228], [0.167, 3.362, 10.304], [10.158, 8.014, 9.488], [6.64, 1.864, 7.208], [7.368, 5.939, 6.139], [1.541, 3.308, 12.655], [9.196, 1.143, 13.318], [10.316, 5.085, 12.182], [0.4, 10.077, 11.372], [9.496, 8.738, 6.466], [3.752, 9.564, 5.811], [1.523, 3.654, 6.767], [2.899, 9.378, 12.856], [0.598, 2.045, 9.488], [4.339, 4.074, 10.37], [0.493, 5.216, 5.071], [3.546, 5.904, 19.042], [6.892, 3.44, 6.931], [9.465, 2.551, 12.531], [9.544, 8.254, 8.027], [1.056, 6.641, 5.696], [9.553, 6.738, 10.251], [9.888, 9.319, 10.383], [1.723, 9.272, 11.766], [3.296, 7.754, 7.675], [2.926, 1.389, 6.55], [8.011, 1.134, 6.811], [10.156, -0.031, 12.72], [4.776, 5.432, 14.231], [10.473, 7.84, 5.514], [5.292, 7.533, 5.778], [9.605, 1.288, 6.783], [10.063, 10.273, 6.401], [5.288, 0.477, 9.468], [0.107, 3.94, 6.063], [7.954, 8.522, 5.924], [10.096, 2.412, 5.674], [2.628, 7.31, 15.163], [8.772, 10.121, 18.836], [5.811, 9.151, 20.087], [1.888, 3.859, 21.959], [8.608, 0.358, 23.341], [2.61, 2.294, 17.393], [4.606, 7.364, 21.766], [3.361, 0.36, 23.351], [6.022, 2.109, 22.24], [3.053, 8.353, 19.221], [4.938, 7.46, 19.283], [6.119, 2.831, 16.464], [9.859, 3.862, 21.755], [5.568, 2.233, 20.038], [9.858, 0.361, 21.759], [4.657, 2.113, 23.717], [0.553, 2.366, 17.733], [4.607, 0.364, 21.763], [0.775, 5.61, 22.241], [10.318, 4.396, 15.097], [1.592, 6.104, 14.803], [0.618, 1.989, 20.219], [9.856, 7.361, 21.756], [1.887, 7.362, 21.961], [1.912, 2.905, 15.592], [9.905, 2.112, 23.715], [7.465, 9.111, 23.765], [7.465, 5.606, 23.77], [2.765, 9.574, 17.623], [6.022, 9.11, 22.243], [3.25, 0.697, 18.79], [6.43, 4.16, 18.166], [2.215, 2.11, 23.776], [1.658, 6.857, 18.961], [4.564, 4.059, 19.421], [0.814, 5.618, 20.18], [2.216, 9.111, 23.775], [8.064, 2.791, 16.271], [3.36, 7.36, 23.352], [7.137, 0.36, 21.949], [4.607, 3.867, 21.765], [1.887, 0.36, 21.962], [0.729, 9.023, 20.136], [0.774, 2.11, 22.244], [2.254, 7.735, 16.687], [10.447, 6.077, 16.292], [10.25, 7.329, 18.075], [9.906, 9.106, 23.715], [8.611, 7.356, 23.342], [0.578, 3.774, 19.384], [7.464, 2.108, 23.764], [10.413, 0.198, 19.708], [9.554, 9.042, 17.403], [0.774, 9.109, 22.244], [5.139, 0.439, 19.388], [7.137, 3.86, 21.95], [1.101, 5.228, 17.65], [4.338, 3.262, 17.423], [7.835, 9.262, 16.293], [7.134, 7.358, 21.957], [3.36, 3.86, 23.352], [9.906, 5.607, 23.712], [8.61, 3.857, 23.34], [7.393, 7.012, 14.623], [3.064, 0.535, 16.24], [4.657, 5.611, 23.727], [5.848, 4.856, 15.333], [2.214, 5.611, 23.772], [9.975, 2.7, 16.078], [9.169, 3.874, 18.819], [5.852, 5.672, 20.121], [4.659, 9.112, 23.721], [6.02, 5.608, 22.248], [4.164, 0.744, 14.822], [6.306, 6.901, 17.79], [4.821, 9.125, 17.644], [10.038, 8.003, 15.555], [0.732, 10.092, 17.688], [1.774, 4.242, 14.395], [5.413, 5.95, 12.838], [4.398, 1.216, 10.649], [8.486, 5.674, 16.846], [7.853, 5.39, 18.899], [3.713, 2.806, 11.854], [6.12, 9.85, 16.522], [5.865, 10.026, 12.358], [2.454, 8.613, 14.219], [5.205, 2.208, 14.792], [9.77, 1.202, 14.824], [8.568, 8.556, 14.22], [9.739, 7.53, 12.813], [4.122, 6.706, 15.012], [6.832, 6.249, 16.165], [2.629, 3.388, 19.176], [6.002, 0.979, 17.475]]}, "run_times": ["melt and quench of 2 cells with the learned potential PET-MAD, 64 runs (166 atoms): 2,006 to 6,921 s each on 4 vCPUs (AMD EPYC, Intel Xeon).", "r²SCAN relaxation, 128 runs (166 atoms): 451 to 1,874 s each on 16 vCPUs (AMD EPYC, Intel Xeon).", "HSE06 single point, 4 runs (166 atoms): 658 to 1,834 s each on 16 vCPUs (AMD EPYC, Intel Xeon)."]}